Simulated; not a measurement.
{"material": "amorphous ZrSiO₄", "defect": "interstitial Li", "method": "These results are calculated by density functional theory, in the hybrid HSE06 unless a key names another functional. The film is modelled by 6 periodic cells, with no surface, which were chosen from 8 for a low energy, a wide gap and few dangling bonds. First the learned potential PET-MAD-S 1.6 quenched them from the melt at about 70 K/ps, with springs to keep hot anions from pairing. r²SCAN then aged each by keeping whichever of over 100 local disturbances lowered it, and r²SCAN+rVV10 relaxed it to zero stress. Plain r²SCAN then relaxed its atoms once more. Each site is a random hollow of a cell. The film only relaxes about the defect, and isn't melted or annealed with it, so an impurity that was there during growth may be bonded otherwise. The search can move the defect by a bond or more, and to another place at each charge. Our plane-wave PAW DFT code relaxed each charge at fixed volume and spin, first in r²SCAN (500 eV) from distorted starts and from the neighbouring charges' structures, and then in HSE06 (450 eV) from the best of those, at Γ. Spin–orbit coupling and zero-point motion are left out. Charged cells have Kumagai and Oba's correction, and vertical levels that of Gake et al., both in our own code, with the film's dielectric constants from perturbation theory in r²SCAN, at Γ in one to three of its cells.", "known_error": "In our tests, mostly on vacancies, H and main-group guests in oxides and nitrides, a site's thermodynamic level in HSE06 moved by 0.05 eV in VASP at the same structures (root mean square), by 0.2 in a cell four times as large, and by 0.2 with 60% more starts, which moved a mean of six sites by 0.1. Most hardly moved, and a few by 1 eV or more. Those starts moved HSE06's vertical levels by 0.4 eV, and formation energies in both HSE06 and r²SCAN by 0.2, apart from two sites in Si₃N₄. Where we compared them, HSE06's gaps of such cells lay from about 1.5 eV under measured ones (SiO₂ and AlN) to about 1 over (Nb₂O₅), so whether a level near an edge is in a real film's gap isn't settled.", "check_against_measurements": "In HSE06, eleven vertical levels in amorphous oxides were 0.9 eV from measured absorption, photoemission and detrapping energies (root mean square), which misses our bar of 0.6, though an absorption also has the attraction that these leave out. The error in a change was 1.2 eV, against 2.1 for predicting none. HSE06's thermodynamic levels in two silicate glasses failed against redox potentials in melts: under 80% of pairs were in order, and changes were worse than predicting none. A melt compensates each charge and these cells don't, and the errors follow the defect's charge, by about 1 eV for each unit.", "definitions": "A level is the Fermi level at which two relaxed charges are equal in energy, whatever barrier lies between them. A vertical level keeps the atoms of its first charge, and has no attraction between electron and hole. Each method's edges are its own highest filled and lowest empty levels of the same cell with nothing added. They can be tail states, and they and the film's own traps can lie on the miscoordinated atoms that a fast quench leaves. U is the level at which a charge gains an electron less that at which it loses one. It is given only at sites where every carrier is on or beside the defect, and the spin on the Li changes in both steps with no bond between anions made or broken, so its mean needn't be the difference of the mean levels. A carrier counts as spread if under about half of it lies in a sphere of 15 atoms' volume. So small a cell can't hold a shallow, hydrogen-like state. A state with no unpaired electron is spin-restricted. Each method has its own state of each charge, which is the lowest that it found, except that one with a spread carrier has to be 0.7 eV lower to count, and one with a carrier trapped elsewhere 0.5 eV. Charges that weren't tried can be lower, as the film itself can trap further carriers. A bond is any contact within 0.45 Å of the covalent radii's sum that no third atom bridges at over 80°. Formation energies have the Fermi level at the method's own valence edge, and exchange atoms with bcc Li. They leave out what the glass itself gained, where undoing the defect shows a gain. If the Li held all the change, its formal valence would be the charge. An atom's spin or share is that in its Voronoi cell.", "charges_tried": ["+1", "0"], "site": "2 of 6", "place_angstrom": [9.37, 6.41, 9.29], "the_host_cells_atoms_by_number_of_bonds_in_r2scan": {"O": {"2": 32, "3": 39, "4": 1}, "Si": {"4": 18}, "Zr": {"5": 3, "6": 7, "7": 8}}, "structure_before_relaxing_made_from_the_r2scan_host": {"lattice_angstrom": [[11.028, 0.114, 0.381], [0.112, 11.26, 0.017], [0.367, 0.01, 11.612]], "positions_angstrom": {"O1": [5.9, 6.84, 2.68], "O2": [11.51, 11.15, 10.94], "O3": [-0.08, 6.08, 7.48], "O4": [7.45, 10.49, 5.19], "O5": [1.99, 9.55, 8.91], "O6": [4.42, 2.88, 4.65], "O7": [8.17, 1.47, 6.29], "O8": [6.18, 8.03, 11.2], "O9": [11.1, 9.07, 1.96], "O10": [3.85, 5.33, 5.72], "O11": [1.14, 10.84, 6.61], "O12": [5.14, 4.31, 2.47], "O13": [6.89, -0.25, 10.3], "O14": [5.23, 5.64, 10.82], "O15": [6.33, 10.91, 7.71], "O16": [4.76, 4.67, 8.41], "O17": [9.39, 10.22, 3.48], "O18": [1.28, 6.15, 5.4], "O19": [2.7, 10.31, 11.41], "O20": [9.18, 3.65, 7.45], "O21": [5.06, 1.32, 9.52], "O22": [7.92, 8.37, 1.56], "O23": [2.5, 5.04, 3.43], "O24": [4.96, 10.0, 1.11], "O25": [2.21, 4.19, 0.99], "O26": [0.69, 2.37, -0.25], "O27": [0.73, 9.95, 4.07], "O28": [0.64, 6.53, 1.48], "O29": [8.57, 1.56, 2.5], "O30": [10.12, 5.06, 4.32], "O31": [0.73, 7.97, 10.87], "O32": [3.21, 3.15, 10.12], "O33": [4.71, 0.4, 5.49], "O34": [3.58, 7.67, 10.35], "O35": [8.69, 6.06, 6.06], "O36": [5.48, 9.4, 3.85], "O37": [2.67, 9.38, 2.21], "O38": [9.8, 10.63, 6.08], "O39": [6.49, 1.42, 3.72], "O40": [2.38, 7.22, 7.5], "O41": [5.49, 8.11, 7.44], "O42": [6.31, 1.74, 0.93], "O43": [1.35, 2.84, 3.07], "O44": [0.28, 8.41, 6.22], "O45": [6.96, 8.01, 5.37], "O46": [8.93, 7.3, 3.62], "O47": [3.3, 7.43, 4.28], "O48": [8.22, 8.9, 7.86], "O49": [6.65, 3.68, 10.05], "O50": [3.56, 2.24, 7.54], "O51": [9.72, -0.35, 8.96], "O52": [9.34, 9.4, 11.16], "O53": [7.37, 5.11, 3.98], "O54": [0.77, 3.35, 5.64], "O55": [2.47, 0.75, 9.19], "O56": [6.58, 3.38, 6.86], "O57": [9.16, 0.73, 11.39], "O58": [6.99, 6.0, 8.78], "O59": [2.14, 1.23, 4.93], "O60": [10.07, 3.92, 1.77], "O61": [9.07, 3.21, 11.47], "O62": [11.26, 11.65, 2.22], "O63": [9.76, 5.94, 11.79], "O64": [7.19, 10.71, 2.08], "O65": [4.05, 1.13, 2.92], "O66": [3.71, 9.79, 6.68], "O67": [3.67, 7.16, 1.07], "O68": [7.88, 1.68, 8.68], "O69": [7.44, 4.88, 1.45], "O70": [4.62, 10.0, 9.46], "O71": [3.1, 1.89, 0.81], "O72": [10.48, 1.61, 4.68], "Si73": [2.78, 5.98, 4.74], "Si74": [9.98, 10.76, 10.54], "Si75": [8.7, 5.94, 4.43], "Si76": [4.84, 7.13, 11.24], "Si77": [7.92, 2.66, 7.37], "Si78": [7.03, 1.06, 2.18], "Si79": [4.93, 1.39, 4.27], "Si80": [2.52, 2.94, 11.58], "Si81": [6.42, 5.31, 2.64], "Si82": [0.9, 2.18, 4.51], "Si83": [8.86, 4.54, 0.78], "Si84": [5.93, 5.01, 9.49], "Si85": [1.97, 10.68, 10.0], "Si86": [0.98, 7.07, 6.77], "Si87": [5.77, 11.04, 9.24], "Si88": [3.6, 1.94, 9.15], "Si89": [0.27, 9.91, 5.64], "Si90": [10.96, 10.26, 3.03], "Zr91": [4.66, 3.81, 6.65], "Zr92": [7.49, 2.06, 10.69], "Zr93": [2.79, 0.36, 6.58], "Zr94": [4.33, 8.17, 2.81], "Zr95": [1.81, 8.16, 0.52], "Zr96": [3.41, 11.06, 1.43], "Zr97": [10.44, 4.83, 6.52], "Zr98": [10.13, 1.74, 1.04], "Zr99": [8.72, 0.71, 4.54], "Zr100": [6.85, 9.54, 0.31], "Zr101": [3.47, 3.27, 2.59], "Zr102": [7.64, 8.94, 3.62], "Zr103": [0.59, 4.82, 2.38], "Zr104": [3.64, 8.48, 8.39], "Zr105": [9.83, 7.77, 0.8], "Zr106": [5.68, 9.64, 5.95], "Zr107": [8.45, 10.87, 7.6], "Zr108": [7.38, 7.28, 7.28], "Li109": [9.37, 6.41, 9.29]}}, "gap_in_hse06_ev": 5.5, "gap_in_r2scan_ev": 4.24, "levels": [{"charges": "+1/0", "above_valence_edge_in_hse06_ev": 4.86, "below_conduction_edge_in_hse06_ev": 0.64, "above_valence_edge_in_r2scan_ev": 4.01, "notes_on_hse06": ["Here a carrier lies mainly on the film's atoms beyond the defect's first neighbours at charge 0, in a trap that the film has anyway or that the defect made."]}], "states_in_hse06": [{"charge": "+1", "unpaired_electrons": 0, "lowest_of_the_charges_tried_at_fermi_levels": "below 4.86 eV", "formation_energy_in_r2scan_ev": -5.09, "correction_included_in_hse06_ev": 0.24, "bonds_of_the_added_Li": "O at 1.97, O at 2.05, O at 2.10 Å", "unpaired_electrons_tried_in_either_method": [0], "starts": {"HSE06": 1, "r²SCAN": 7}, "largest_force_ev_per_angstrom": 0.021, "relaxed_positions_of_atoms_that_moved_over_0.15_angstrom": {"O3": [-0.08, 6.13, 7.62], "O8": [6.11, 8.08, 11.33], "O24": [5.01, 10.39, 0.83], "O31": [0.64, 7.79, 10.9], "O37": [2.79, 9.31, 2.15], "O47": [3.23, 7.39, 4.41], "Zr94": [4.25, 8.01, 2.9], "Zr105": [9.78, 7.79, 1.02], "Li109": [10.97, 6.56, 10.03]}}, {"charge": "0", "unpaired_electrons": 1, "carriers": "some trapped elsewhere in the film", "lowest_of_the_charges_tried_at_fermi_levels": "above 4.86 eV", "formation_energy_in_r2scan_ev": -1.08, "bonds_of_the_added_Li": "O at 1.97, O at 2.04, O at 2.12 Å", "atoms_with_most_spin": [{"atom": "Zr103", "spin": 0.67, "from_the_added_atom_angstrom": 4.8, "bonds": "O at 2.00, O at 2.22, O at 2.23, O at 2.27, O at 2.27, O at 2.28 Å"}], "unpaired_electrons_tried_in_either_method": [1], "starts": {"HSE06": 2, "r²SCAN": 19}, "largest_force_ev_per_angstrom": 0.028, "relaxed_positions_of_atoms_that_moved_over_0.15_angstrom": {"O3": [-0.09, 6.15, 7.62], "O18": [1.29, 6.04, 5.55], "O24": [5.01, 10.36, 0.86], "O31": [0.63, 7.85, 10.86], "O47": [3.22, 7.42, 4.45], "O69": [7.44, 5.06, 1.38], "Zr94": [4.23, 8.03, 2.92], "Zr98": [10.1, 1.9, 1.11], "Zr105": [9.81, 7.8, 1.0], "Li109": [10.98, 6.58, 10.02]}}]}